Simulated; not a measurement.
{"formula": "Sc3Ni4Ge4", "space_group": "Immm", "property": "plasma frequency and Fermi velocity", "method": {"name": "r²SCAN", "program": "The DFT code and BoltzTraP2 26.3.1", "known_error": "In our tests on 28 metals, its plasma frequencies missed the measured ones by 13% in the median and were mostly too high, most of all in the magnets Fe and FeSn, at 1.7 and 2.6 times the measured."}, "notes": ["BoltzTraP2 interpolated the bands from 1483 irreducible k-points. The sums over the Fermi surface are at 300 K, without spin–orbit coupling. The plasma frequency is Drude's, unscreened. All electrons are taken to have one mean free path λ, which isn't calculated. Correlations that make electrons heavier are left out."], "structure": {"cell": {"a": 3.89, "b": 6.574, "c": 12.84}, "sites": [["Sc", "2a", 0, 0, 0], ["Sc", "4j", 0.5, 0, 0.373], ["Ni", "8l", 0, 0.3033, 0.3219], ["Ge", "4h", 0, 0.1954, 0.5], ["Ge", "4i", 0, 0, 0.2187]], "relaxed_in": "r²SCAN", "starting_structure": "a calculated one from the Materials Project"}, "values": {"plasma_frequency_eV": 2.61, "rms_fermi_velocity_1e5_m_per_s": 2.97, "resistivity_times_mean_free_path_1e-16_ohm_m2": 23.7, "lowest_plasma_frequency_eV": 2.01, "highest_plasma_frequency_eV": 3.22, "resistivity_times_mean_free_path_along_best_axis_1e-16_ohm_m2": 17.7, "resistivity_times_mean_free_path_along_worst_axis_1e-16_ohm_m2": 34.7}, "ground_state": {"method": "r²SCAN", "program": "dft", "energy_above_hull_meV_per_atom": 0, "magnetic_order": "none"}, "notes_on_the_results": {"notes": ["The plasma frequency is 3.22 eV along a, 2.48 along c and 2.01 along b, with a root mean square of 2.61.", "The resistivity times λ is 17.7 × 10⁻¹⁶ Ω m² along a, 24.3 along c and 34.7 along b, with a harmonic mean of 23.7."]}, "run_times": {"this_property": ["r²SCAN single point with band energies, 8 runs (11 atoms, 300 k-points): from 9 s (bands at 77 k-points) to 29 s (bands at 742 k-points) on 16 vCPUs, summing to 2.2 min.", "BoltzTraP2, band interpolation and Boltzmann transport, 4 runs (11 atoms, 6 bands): from 4 s (77 irreducible k-points) to 14 s (1,483 irreducible k-points) on 4 vCPUs (AMD EPYC), summing to 27 s.", "Together these used 37 vCPU-minutes."]}}